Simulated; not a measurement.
{"formula": "C3H4N4Na2O7", "space_group": "C2/c", "property": "orbital make-up of the electronic states", "method": {"name": "r²SCAN+rVV10, with Löwdin's projections of the states", "program": "our DFT code", "known_error": "In our tests on 61 crystals, our DFT code and VASP agreed within 0.05 eV on a centre and 1 point on a share nine times in ten, but another choice of orbitals often changes a share by 10 to 60% of itself, and typically moves a centre by 0.1 eV, or by 0.3 for an early metal's d and 0.7 for a metal's p."}, "notes": ["Our DFT code projects the states on free atoms' orbitals, made orthogonal by Löwdin's method, and our own script averages over energy, so counts and shares are approximate.", "A shell's centre is the mean energy of the middle 80% of its filled states, over all its element's atoms, and its marks are the means around their 10% and 90% points. Its count includes its share of the bonds, so a formally empty shell has one too.", "What a shell has below the lowest energy that is counted, as in the 2s bands of N, O and F, is left out, so its count can be short.", "Energies are from the valence-band top, and states are counted down to −12 eV. A shell may have gaps between its marks, so its centre is a mean and needn't be a level. Weight in a distant band can pull a mark far out, and the centre too.", "The shares of the highest filled and the lowest empty state are means over any states that are degenerate with them. Those within 0.3 eV can differ, since a flatter band nearby can outweigh that state.", "The rest of the states lies in shells that aren't named, such as most elements' outer s, or in no orbital, as between the atoms. Most metals' empty p shells aren't projected on, so their neighbours' counts and shares take in part of that weight.", "The remaining notes are on the crystal's structure and ground state.", "The gap in r²SCAN+rVV10 is typically 20 to 30% too narrow, by our tests."], "caution": "The crystal's structure or ground state is in some doubt; see the notes after the results.", "values": {"filled_shells": {"C 2p": {"electrons_per_atom": 2.1, "centre_eV": -4.92, "lower_mark_eV": -9.1, "upper_mark_eV": -0.5}, "O 2p": {"electrons_per_atom": 4.7, "centre_eV": -3.82, "lower_mark_eV": -8.2, "upper_mark_eV": -1.4}, "N 2p": {"electrons_per_atom": 2.6, "centre_eV": -5.8, "lower_mark_eV": -9.1, "upper_mark_eV": -1.0}, "H 1s": {"electrons_per_atom": 0.4, "centre_eV": -7.15, "lower_mark_eV": -8.5, "upper_mark_eV": -4.5}}, "shares_within_0.3_eV_of_the_valence_band_top_percent": {"O 2p": 42, "C 2p": 32, "N 2p": 24, "the rest": 2}, "shares_within_0.3_eV_of_the_conduction_band_bottom_percent": {"N 2p": 51, "O 2p": 39, "C 2p": 6, "H 1s": 1, "the rest": 3}, "shares_of_the_highest_filled_state_percent": {"O 2p": 41, "C 2p": 31, "N 2p": 25, "the rest": 2}, "shares_of_the_lowest_empty_state_percent": {"N 2p": 54, "O 2p": 37, "C 2p": 4, "H 1s": 1, "the rest": 4}}, "structure": {"cell": {"a": 17.16, "b": 6.474, "c": 16.945, "beta": 119.62}, "sites": [["Na", "4e", 0, 0.0588, 0.25], ["Na", "4e", 0, 0.578, 0.25], ["Na", "8f", 0.2035, 0.3385, 0.364], ["C", "8f", 0.0021, 0.2449, 0.057], ["C", "8f", 0.0734, 0.3039, 0.1452], ["C", "8f", 0.1405, 0.3561, 0.121], ["O", "8f", 0.0582, 0.1795, 0.689], ["O", "8f", 0.0763, 0.3128, 0.2205], ["O", "8f", 0.1046, 0.168, 0.4061], ["O", "8f", 0.1398, 0.162, 0.5488], ["O", "8f", 0.1427, 0.3651, 0.8889], ["O", "8f", 0.226, 0.023, 0.8565], ["O", "8f", 0.2444, 0.0648, 0.7391], ["N", "8f", 0.0271, 0.264, 0.9926], ["N", "8f", 0.0842, 0.1887, 0.4673], ["N", "8f", 0.1095, 0.3307, 0.0305], ["N", "8f", 0.2257, 0.4251, 0.1769], ["H", "8f", 0.0296, 0.2078, 0.6229], ["H", "8f", 0.1183, 0.1349, 0.7054], ["H", "8f", 0.1409, 0.3547, 0.9462], ["H", "8f", 0.171, 0.2381, 0.8852]], "relaxed_in": "r²SCAN+rVV10", "starting_structure": "a measured one from the Crystallography Open Database"}, "ground_state": {"method": "r²SCAN+rVV10", "program": "our DFT code", "energy_above_hull_meV_per_atom": 461, "magnetic_order": "none"}, "notes_on_the_results": {"notes": ["The remaining notes are on the crystal's structure and ground state.", "Its volume ends 5% smaller than in the measured structure from which it began."]}, "run_times": {"this_property": ["Our DFT code, r²SCAN+rVV10 single point with density of states (80 atoms, 5×5×5 k-mesh, 10×10×10 k-mesh for the density of states): 10 min on 16 vCPUs (AMD EPYC)."]}}